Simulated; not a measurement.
{"formula": "C12H16CuN4O4", "space_group": "P2_1/c", "property": "orbital make-up of the electronic states", "method": {"name": "r²SCAN+rVV10, with Löwdin's projections of the states", "program": "our DFT code", "known_error": "In our tests on 61 crystals, our DFT code and VASP agreed within 0.05 eV on a centre and 1 point on a share nine times in ten, but another choice of orbitals often changes a share by 10 to 60% of itself, and typically moves a centre by 0.1 eV, or by 0.3 for an early metal's d and 0.7 for a metal's p."}, "notes": ["Our DFT code projects the states on free atoms' orbitals, made orthogonal by Löwdin's method, and our own script averages over energy, so counts and shares are approximate.", "A shell's centre is the mean energy of the middle 80% of its filled states, over all its element's atoms, and its marks are the means around their 10% and 90% points. Its count includes its share of the bonds, so a formally empty shell has one too.", "Energies are from the valence-band top, and states are counted down to −12 eV. A shell may have gaps between its marks, so its centre is a mean and needn't be a level. Weight in a distant band can pull a mark far out, and the centre too.", "The shares of the highest filled and the lowest empty state are means over any states that are degenerate with them. Those within 0.3 eV can differ, since a flatter band nearby can outweigh that state.", "The rest of the states lies in shells that aren't named, such as most elements' outer s, or in no orbital, as between the atoms. Most metals' empty p shells aren't projected on, so their neighbours' counts and shares take in part of that weight.", "The remaining notes are on the crystal's structure and ground state.", "r²SCAN binds monovalent Cu in oxides too weakly against divalent Cu and the metal, by about 0.1 eV for each Cu atom in our test against measurement. So it makes Cu₂O unstable against CuO and Cu, though the real one is stable.", "Without a U, the gap in r²SCAN+rVV10 of a compound with moments on an open d shell can be several times too narrow.", "r²SCAN+rVV10 can choose the wrong magnetic order, or give one to a crystal that really has none."], "caution": "Some of these results are doubtful; see the notes after them.", "structure": {"cell": {"a": 5.589, "b": 8.545, "c": 14.702, "beta": 104.73}, "sites": [["N", "4e", 0.1214, 0.0274, 0.1382], ["N", "4e", 0.3163, 0.5167, 0.7856], ["H", "4e", 0.0385, 0.7465, 0.3398], ["H", "4e", 0.1563, 0.0846, 0.5448], ["H", "4e", 0.2128, 0.1924, 0.3474], ["H", "4e", 0.1859, 0.0059, 0.6588], ["H", "4e", 0.2899, 0.6031, 0.0734], ["H", "4e", 0.3368, 0.6805, 0.6779], ["H", "4e", 0.3808, 0.5956, 0.9238], ["H", "4e", 0.4973, 0.7147, 0.8475], ["Cu", "2a", 0, 0, 0], ["C", "4e", 0.0765, 0.1501, 0.1919], ["C", "4e", 0.1984, 0.1249, 0.284], ["C", "4e", 0.2666, 0.5711, 0.6969], ["C", "4e", 0.2737, 0.0143, 0.6006], ["C", "4e", 0.4764, 0.5936, 0.8676], ["C", "4e", 0.4914, 0.5902, 0.5078], ["O", "4e", 0.2778, 0.6456, 0.5035], ["O", "4e", 0.3159, 0.1689, 0.9772]], "relaxed_in": "r²SCAN+rVV10", "starting_structure": "a measured one from the Crystallography Open Database"}, "values": {"filled_shells": {"N 2p": {"electrons_per_atom": 3.2, "centre_eV": -5.95, "lower_mark_eV": -10.7, "upper_mark_eV": -2.5}, "H 1s": {"electrons_per_atom": 0.6, "centre_eV": -6.46, "lower_mark_eV": -10.3, "upper_mark_eV": -4.2}, "Cu 3d": {"electrons_per_atom": 9.2, "centre_eV": -2.34, "lower_mark_eV": -4.8, "upper_mark_eV": -0.8}, "C 2p": {"electrons_per_atom": 2.7, "centre_eV": -6.14, "lower_mark_eV": -10.4, "upper_mark_eV": -2.1}, "O 2p": {"electrons_per_atom": 4.7, "centre_eV": -4.43, "lower_mark_eV": -8.2, "upper_mark_eV": -1.5}}, "shares_within_0.3_eV_of_the_valence_band_top_percent": {"Cu 3d": 54, "O 2p": 38, "N 2p": 2, "C 2p": 1, "the rest": 5}, "shares_within_0.3_eV_of_the_conduction_band_bottom_percent": {"Cu 3d": 62, "O 2p": 17, "N 2p": 10, "C 2p": 1, "H 1s": 1, "the rest": 9}, "shares_of_the_highest_filled_state_percent": {"Cu 3d": 51, "O 2p": 40, "N 2p": 3, "C 2p": 1, "the rest": 5}, "shares_of_the_lowest_empty_state_percent": {"Cu 3d": 63, "O 2p": 18, "N 2p": 9, "C 2p": 1, "the rest": 9}, "other_spins_edge_below_the_valence_band_top_eV": 0.33, "other_spins_edge_above_the_conduction_band_bottom_eV": 1.25, "top_and_bottom_have_opposite_spins": false}, "ground_state": {"method": "r²SCAN+rVV10", "program": "our DFT code", "energy_above_hull_meV_per_atom": 186, "magnetic_order": "ferromagnetic", "kind_of_order_is_decided_in_this_method": false}, "notes_on_the_results": {"notes": ["What a shell has below the lowest energy that is counted, as in the 2s bands of N, O and F, is left out, so its count can be short. That limit may run through a band here, so the marks and centres of N 2p, H 1s and C 2p may depend on it.", "The remaining notes are on the crystal's structure and ground state.", "Its volume ends 5% smaller than in the measured structure from which it began. The calculation leaves out thermal and zero-point expansion.", "The magnetic order is undecided, since the lowest states are too close to rank with confidence."]}, "run_times": {"this_property": ["Our DFT code, r²SCAN+rVV10 single point with density of states (74 atoms, 45 k-points, 280-point k-mesh for the density of states, spin-polarised): 5.1 min on 16 vCPUs (AMD EPYC)."]}}